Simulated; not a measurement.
{"formula": "ScHfCuGa", "space_group": "F-43m", "property": "Bader charges", "method": {"name": "r²SCAN, with Bader's analysis of the density", "program": "our DFT code", "known_error": "In our tests on over 100 crystals, our DFT code's and VASP's mean charges of an element differed by 0.01 e in the median, and by about 0.3 e at most, in perchlorates, where our DFT code's match a calculation with all the electrons."}, "notes": ["A Bader charge is not an oxidation state: in a salt it's usually smaller, and in an alloy it also counts how the atoms share the space.", "Our own script averages the atoms' charges, and gives any maximum of the density on a bond between two like atoms of a non-metal or metalloid to those atoms.", "Electrons between the atoms, as in an electride, count as an atom's unless the density has a maximum there.", "The values leave out spin–orbit coupling."], "caution": "The crystal's structure or ground state is in some doubt; see the notes after the results.", "structure": {"cell": {"a": 6.552}, "sites": [["Sc", "4a", 0, 0, 0], ["Hf", "4b", 0.5, 0.5, 0.5], ["Cu", "4c", 0.25, 0.25, 0.25], ["Ga", "4d", 0.75, 0.75, 0.75]], "relaxed_in": "r²SCAN", "starting_structure": "a calculated one from the Alexandria database"}, "values": {"mean_charges_e": {"Sc": 1.45, "Hf": 1.13, "Cu": -1.13, "Ga": -1.46}, "mean_basin_volumes_Å3": {"Sc": 11.3, "Hf": 17.0, "Cu": 19.2, "Ga": 22.8}}, "ground_state": {"method": "r²SCAN", "program": "our DFT code", "energy_above_hull_meV_per_atom": 90, "magnetic_order": "ferromagnetic", "kind_of_order_is_decided_in_this_method": false}, "notes_on_the_results": {"notes": ["The remaining notes are on the crystal's structure and ground state.", "The magnetic order is undecided, since the lowest states are too close to rank with confidence. DFT often gives a metal weak moments that the real one lacks, so this one's may not be real."]}, "run_times": {"this_property": ["Our DFT code, r²SCAN single point with Bader charges (4 atoms, 14×14×14 k-mesh, spin-polarised): 73 s on 4 vCPUs (Intel Xeon)."]}}